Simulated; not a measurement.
{"formula": "C24H16N2", "space_group": "P-1", "property": "relaxed structure and formation energy", "method": {"name": "r²SCAN+rVV10", "program": "dft", "known_error": "On molecular and organic crystals with hydrogen in our tests, none with a Hubbard U, it put 14 formation energies 0.1 eV per atom below their measured enthalpies, and made volumes 5% too small, on average. Its competing phases and elements may have used any of our builds. Put on one zero, their energies agreed within 0.13 meV per atom in nine of ten, but about one magnetic run in fifty ended in another state."}, "notes": ["The hull is built from a list of measured and predicted phases of these elements, in the same method. Most of those were relaxed by a learned potential and then loosely by DFT, which in a few left the potential's cell as it was.", "The formation energy leaves out zero-point energy, which matters with so much hydrogen.", "The cohesive energy is relative to free atoms, and not to free molecules.", "An organic compound can lie far above the hull and still keep, since its bonds change only over high barriers.", "The groups are judged by their atoms' distances, and leave out bonds to metals.", "A label such as C1 counts that element's sites, in the structure's order.", "The formation energy is relative to graphite, H₂ molecules and N₂ molecules.", "Our list of phases has no other structure of this formula, so none was compared."], "caution": "Some of these results are doubtful; see the notes after them.", "values": {"formation_energy_eV_per_atom": 0.081, "energy_above_hull_meV_per_atom": 227, "cohesive_energy_eV_per_atom": 5.44, "band_gap_eV": 1.69, "gap_is_direct": true, "least_direct_gap_eV": 1.69, "density_g_per_cm3": 1.36, "volume_Å3_per_atom": 9.66, "magnetic_order": "none", "covalent_groups_of_non_metals_per_formula_unit": {"C24H16N2": 1}, "dimensions_of_bonding": 0, "is_polar": false, "nearest_neighbours_Å": {"C–H": 1.08, "C–N": 1.16, "C–C": 1.36}, "neighbours": {"C1": "1 N at 1.16 Å and 1 C at 1.42 Å (N–C–C 177°)", "C2, C4 and C10": "3 C at 1.36 to 1.48 Å", "C3, C5, C6, C7, C8, C9, C11 and C12": "1 H at 1.08 Å and 2 C at 1.36 to 1.44 Å (C–C–C 119 to 131°)", "H1, H2, H3, H4, H5, H6, H7 and H8": "1 C at 1.08 Å", "N": "1 C at 1.16 Å"}, "lowest_mixture_of_other_formulas": [{"formula": "C", "share_of_atoms": 0.512}, {"formula": "CH4", "space_group": "I-43m", "share_of_atoms": 0.298, "formation_energy_eV_per_atom": -0.258, "structure_is_from": "the Materials Project"}, {"formula": "NH3", "space_group": "P2_13", "share_of_atoms": 0.191, "formation_energy_eV_per_atom": -0.365, "structure_is_from": "the Materials Project"}], "energy_above_that_mixture_meV_per_atom": 227}, "measured": ["Measured at an unlisted temperature: a = 6.737 Å, b = 8.541 Å, c = 8.965 Å, α = 79.74°, β = 68.03° and γ = 67.71° (Xu et al., Journal of Materials Chemistry, 2012; COD 7207305). The relaxed volume is 8.3% smaller. In the measured cell, the relaxed fractional coordinates put every atom but H within 0.18 Å of its measured place, and every H within 0.38 Å. A measured place of H is often rough, above all where it was found with X-rays, which hardly see H and put it too near the atom that it is bonded to.", "Measured: volume 10.53 Å³/atom (293 K, diffraction)."], "structure": {"cell": {"a": 6.644, "b": 7.964, "c": 9.139, "alpha": 81.33, "beta": 70.87, "gamma": 62.6}, "sites": [["C", "2i", 0.0268, 0.2184, 0.371], ["C", "2i", 0.1115, 0.9344, 0.8451], ["C", "2i", 0.1356, 0.9972, 0.0903], ["C", "2i", 0.1881, 0.7994, 0.5859], ["C", "2i", 0.2427, 0.9347, 0.9391], ["C", "2i", 0.2445, 0.8644, 0.6893], ["C", "2i", 0.2849, 0.3264, 0.7737], ["C", "2i", 0.3023, 0.6272, 0.3435], ["C", "2i", 0.3354, 0.4241, 0.8599], ["C", "2i", 0.351, 0.7262, 0.4312], ["C", "2i", 0.4399, 0.251, 0.6303], ["C", "2i", 0.4577, 0.553, 0.1998], ["H", "2i", 0.1238, 0.3078, 0.8184], ["H", "2i", 0.1443, 0.6042, 0.3891], ["H", "2i", 0.2449, 0.9888, 0.1592], ["H", "2i", 0.2129, 0.4832, 0.9718], ["H", "2i", 0.4334, 0.8819, 0.8904], ["H", "2i", 0.3958, 0.1755, 0.5662], ["H", "2i", 0.4234, 0.8517, 0.6541], ["H", "2i", 0.4177, 0.4737, 0.1361], ["N", "2i", 0.197, 0.2402, 0.3385]], "relaxed_in": "r²SCAN+rVV10", "before_relaxation": {"source": "a measured one from the Crystallography Open Database", "space_group": "P-1", "cell": {"a": 6.737, "b": 8.541, "c": 8.965, "alpha": 79.74, "beta": 68.03, "gamma": 67.71}, "sites": [["C", "2i", 0.0218, 0.2155, 0.3626], ["C", "2i", 0.1175, 0.9307, 0.847], ["C", "2i", 0.1165, 0.9876, 0.1026], ["C", "2i", 0.1995, 0.7953, 0.5891], ["C", "2i", 0.2321, 0.9203, 0.9525], ["C", "2i", 0.2558, 0.8574, 0.6895], ["C", "2i", 0.2848, 0.318, 0.7861], ["C", "2i", 0.311, 0.6202, 0.3573], ["C", "2i", 0.3381, 0.4189, 0.8584], ["C", "2i", 0.3602, 0.7227, 0.4331], ["C", "2i", 0.4361, 0.2482, 0.6427], ["C", "2i", 0.4623, 0.5518, 0.2114], ["H", "2i", 0.134, 0.295, 0.845], ["H", "2i", 0.175, 0.592, 0.411], ["H", "2i", 0.196, 0.972, 0.179], ["H", "2i", 0.222, 0.465, 0.962], ["H", "2i", 0.398, 0.864, 0.92], ["H", "2i", 0.401, 0.176, 0.59], ["H", "2i", 0.417, 0.851, 0.652], ["H", "2i", 0.42, 0.478, 0.166], ["N", "2i", 0.1966, 0.2298, 0.3277]]}}, "notes_on_the_results": {"notes": ["DFT reaches this structure both by itself and after a learned potential has taken the relaxation's first steps. No distortion of lower symmetry was looked for, except any that an order of spins or orbitals brings, so the crystal may be unstable against one.", "Its volume ends 8% smaller and its cell's b ends 7% shorter than in the measured structure from which it began. The calculation leaves out thermal and zero-point expansion.", "The strongest bonds, judged by their lengths, form separate C₂₄H₁₆N₂ groups, and the shortest contact between those is H–N at 2.30 Å. Between atoms other than H it is C–C at 3.20 Å.", "No moments survive from a start with parallel spins.", "The band gap is direct, at the zone-boundary point k = (0, 0, 0.5). Here k is in the reciprocal axes of the conventional cell.", "In our tests on crystals of molecules, so narrow a gap in r²SCAN+rVV10 was typically 25 to 40% narrower than HSE06's, which may itself be too narrow."]}, "run_times": {"relaxation_and_ground_state": ["The learned potential PET-MAD, first guess at the structure, which DFT may not use (42 atoms): 26 s on 4 vCPUs (AMD EPYC).", "r²SCAN+rVV10 single point, 2 runs (42 atoms, 24 k-points, spin-polarised): 11 to 14 s each on 16 vCPUs (AMD EPYC).", "r²SCAN+rVV10 relaxation, 5 runs (42 atoms): from 14 s (18 k-points, 11 steps) to 25 s (24 k-points, 16 steps) on 16 vCPUs, summing to 87 s.", "r²SCAN+rVV10 single point with band energies, 2 runs (42 atoms, 24 k-points): 8 s (bands at 30 k-points) and 24 s (bands at 130 k-points) on 16 vCPUs (AMD EPYC).", "Together these used 40 vCPU-minutes."]}}